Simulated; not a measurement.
{"formula": "Sc4RuPt3", "space_group": "I4/mmm", "property": "relaxed structure and formation energy", "method": {"name": "r²SCAN", "program": "our DFT code", "known_error": "On alloys and other crystals with few anions or none in our tests, it missed measured formation enthalpies by 0.05 eV per atom and volumes by 1.5% on average. Its competing phases and elements may have used any of our builds. Put on one zero, their energies agreed within 0.13 meV per atom in nine of ten, but about one magnetic run in fifty ended in another state."}, "notes": ["A learned potential took the relaxation's first steps, and DFT finished it. No distortion of lower symmetry was looked for, except any that an order of spins or orbitals brings, so the crystal may be unstable against one.", "The values with spin–orbit coupling rest on a further run, with no atom moved. All the others leave it out. In our tests on six compounds, our DFT code and VASP differed by 0.01 eV per atom on average in the coupling's effect on the formation energy.", "The hull is built from a list of measured and predicted phases of these elements, in the same method. Most of those were relaxed by a learned potential and then loosely by DFT, which in a few left the potential's cell as it was.", "In our tests the cohesive energies of 22 transition metals missed by 0.4 eV per atom on average, and a compound carries its elements' errors in proportion.", "The states at the Fermi level are averaged over about 0.1 eV.", "A label such as Pt1 counts that element's sites, in the structure's order.", "The formation energy is relative to hcp Sc (ferromagnetic in r²SCAN, unlike the real metal; the moments lower that metal by about 40 meV per Sc atom), hcp Ru and fcc Pt."], "structure": {"cell": {"a": 4.536, "c": 13.444}, "sites": [["Sc", "8g", 0, 0.5, 0.1234], ["Ru", "2a", 0, 0, 0], ["Pt", "2b", 0, 0, 0.5], ["Pt", "4e", 0, 0, 0.2421]], "relaxed_in": "r²SCAN", "before_relaxation": {"source": "a guess, made by putting other elements into another crystal's structure, and relaxing or resizing it with learned potentials", "space_group": "I4/mmm", "cell": {"a": 4.555, "c": 13.306}, "sites": [["Sc", "8g", 0, 0.5, 0.1225], ["Ru", "2a", 0, 0, 0], ["Pt", "2b", 0, 0, 0.5], ["Pt", "4e", 0, 0, 0.2397]]}}, "values": {"formation_energy_eV_per_atom": -1.165, "energy_above_hull_meV_per_atom": 15, "cohesive_energy_eV_per_atom": 6.1, "band_gap_eV": 0.0, "states_at_fermi_level_per_eV_per_atom": 0.42, "unenhanced_sommerfeld_coefficient_mJ_per_K2_per_mol_of_atoms": 0.99, "density_g_per_cm3": 10.4, "volume_Å3_per_atom": 17.29, "magnetic_order": "none", "formation_energy_with_spin_orbit_eV_per_atom": -1.148, "band_gap_with_spin_orbit_eV": 0.0, "states_at_fermi_level_with_spin_orbit_per_eV_per_atom": 0.4, "dimensions_of_bonding": 3, "is_polar": false, "nearest_neighbours_Å": {"Sc–Pt": 2.77, "Sc–Ru": 2.81}, "neighbours": {"Sc": "6 Pt (2 at 2.77, 2 at 2.81 and 2 at 2.90 Å), 2 Ru at 2.81 Å and 6 Sc (4 at 3.21, 1 at 3.32 and 1 at 3.40 Å)", "Ru": "8 Sc at 2.81 Å and 6 Pt (4 at 3.21 and 2 at 3.26 Å)", "Pt1": "8 Sc at 2.81 Å and 4 Ru at 3.21 Å", "Pt2": "8 Sc (4 at 2.77 and 4 at 2.90 Å), 4 Pt at 3.21 Å and 1 Ru at 3.26 Å"}, "lowest_mixture_of_other_formulas": [{"formula": "ScPt", "space_group": "Cmcm", "share_of_atoms": 0.5, "formation_energy_eV_per_atom": -1.32, "structure_is_from": "OQMD"}, {"formula": "Sc2RuPt", "space_group": "P4/mmm", "share_of_atoms": 0.5, "formation_energy_eV_per_atom": -1.041, "structure_is_from": "Alexandria"}], "energy_above_that_mixture_meV_per_atom": 15}, "notes_on_the_results": {"notes": ["The ScPt in the mixture lies 15 meV per atom below a measured form, which is in space group Pm-3m (COD 1523662).", "Another structure of this formula, one from Alexandria in space group P4/mmm, lies 1 meV per atom above the crystal, which counts as a tie, and has nearly the same volume.", "The relaxed crystal is itself among the listed phases, one built by analogy with a form of LiSc₄Pt₃.", "No lower state came from starting with parallel or opposed spins."]}, "run_times": {"relaxation_and_ground_state": ["The learned potential PET-MAD, first guess at the structure, which DFT may not use (8 atoms): 11 s on 4 vCPUs (AMD EPYC).", "Our DFT code, r²SCAN single point, 9 runs: from 6 s (8 atoms, 243 k-points, light settings) to 32 s (16 atoms, 128 k-points, spin-polarised, light settings) on 4 vCPUs, summing to 2.0 min.", "Our DFT code, r²SCAN single point, 2 runs (16 atoms, spin-polarised, light settings): 12 s (144 k-points) and 14 s (128 k-points) on 16 vCPUs (AMD EPYC).", "Our DFT code, r²SCAN relaxation (8 atoms, 256 k-points, 5 steps): 10 s on 4 vCPUs (Intel Xeon).", "Our DFT code, r²SCAN single point with band energies (8 atoms, 288 k-points, bands at 153 k-points): 17 s on 4 vCPUs (Intel Xeon).", "Our DFT code, r²SCAN single point with density of states (8 atoms, 147 k-points, 1,176-point k-mesh for the density of states): 17 s on 4 vCPUs (Intel Xeon).", "Our DFT code, r²SCAN+SOC single point with density of states (8 atoms, 147 k-points, 1,176-point k-mesh for the density of states): 14 s on 16 vCPUs (AMD EPYC).", "Together these used 22 vCPU-minutes."]}}